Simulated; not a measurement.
{"formula": "AuSbF6", "space_group": "Fm-3m", "property": "band gap", "method": {"name": "HSE06, without phonons or spin–orbit coupling, but for the values that name the coupling", "program": "dft", "known_error": "In our tests on 31 oxides and halides of Zn, Cd, Ga, In, Ge, Sn or Sb, HSE06's gap was nearly always narrower than the measured one, by 0.55 eV on average."}, "notes": ["The change that spin–orbit coupling makes to the gap is from HSE06 made self-consistent with it."], "values": {"band_gap_eV": 2.07, "gap_type": "direct", "valence_top_at": "Γ", "conduction_bottom_at": "Γ", "least_direct_gap_eV": 2.07, "band_gap_with_spin_orbit_eV": 1.7, "least_direct_gap_with_spin_orbit_eV": 1.7}, "structure": {"cell": {"a": 8.735}, "sites": [["Au", "4a", 0, 0, 0], ["Sb", "4b", 0.5, 0.5, 0.5], ["F", "24e", 0.2821, 0, 0]], "relaxed_in": "r²SCAN", "starting_structure": "a calculated one from the Alexandria database"}, "ground_state": {"method": "r²SCAN", "program": "dft", "energy_above_hull_meV_per_atom": 83, "band_gap_eV": 0.79, "band_gap_with_spin_orbit_eV": 0.45, "magnetic_order": "none"}, "notes_on_the_results": {"notes": ["The valence bands are as high at X, to within 0.01 eV."]}, "run_times": {"this_property": ["HSE06 single point with band energies, 2 runs (8 atoms): 13 s (3×3×3 k-mesh, bands at 1 k-point) and 25 s (5×5×5 k-mesh, bands at 3 k-points) on 16 vCPUs (AMD EPYC).", "HSE06+SOC single point with band energies (8 atoms, 3×3×3 k-mesh, bands at 1 k-point): 39 s on 16 vCPUs (AMD EPYC).", "Together these used 21 vCPU-minutes."]}}